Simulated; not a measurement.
{"formula": "Sm5Ga3", "space_group": "P4/ncc", "property": "optical response and colour of a metal", "method": {"name": "r²SCAN", "program": "our DFT code", "known_error": "In our tests on 21 metals, its reflectance near 633 nm missed the measured one by 4 percentage points in the median, but by 19 to 28 in copper, TiN and AuAl₂, and in an earlier test by 38 in VN."}, "notes": ["The spectrum is that of independent particles, without local fields or spin–orbit coupling. The free electrons' damping isn't calculated, but taken as 0.1 eV. The transitions between bands are smeared by 0.1 eV, and their lifetimes, which would smooth peaks and dips, are left out.", "A reflectance is a flat surface's at normal incidence, and the colour is that of its mirror reflection in daylight. They and ε are means over polarisations. The film is free-standing and has that mean ε, and the sunlight is AM1.5G. The sphere is far smaller than the wavelength, and a value for a range is a mean over photon energy.", "These are the figures of the magnetic order that is given, and can change much with that order. The plasma energy and colour can be far off if the moments are false. The 4f electrons of Sm are held in the core, so every transition from or to them is missing.", "The lowest plasmon is taken as the first energy at which ε₁ rises through zero with an ε₂ under 2, or under 5 if that zero is sharp. The strongest peak of energy loss can lie far higher. Over 8 eV ε₁ often grazes zero, so the plasmon can be many eV wide, and another zero could have counted. Its energy hasn't been tested against measurement.", "The remaining notes are on the crystal's structure and ground state.", "Sm is calculated as trivalent, with its 4f electrons held in the core, so their moment and levels are left out. Its PAW file is pslibrary's, regenerated with an added f projector that was set by agreement with VASP."], "caution": "The crystal's structure or ground state is in some doubt; see the notes after the results.", "structure": {"origin_choice": 2, "cell": {"a": 7.769, "c": 14.394}, "sites": [["Sm", "4c", 0.25, 0.25, 0.2208], ["Sm", "16g", 0.0649, 0.5922, 0.1037], ["Ga", "4c", 0.25, 0.25, 0.0059], ["Ga", "8f", 0.1305, 0.8695, 0.25]], "relaxed_in": "r²SCAN", "starting_structure": "a measured one from the Crystallography Open Database"}, "values": {"unscreened_plasma_energy_of_free_electrons_eV": 1.59, "polarisation_of_plasmon_and_onset": "none, as they are those of the mean ε", "lowest_plasmon_eV": 13.09, "interband_onset_eV": null, "reflectance_percent": {"450 nm": 42, "550 nm": 47, "633 nm": 60, "650 nm": 61}, "permittivity_at_633_nm": {"ε1": -6.7, "ε2": 14}, "interband_ε2": {"0.5 eV": 50, "0.75 eV": 44, "1 eV": 43, "1.25 eV": 35, "1.5 eV": 26, "2 eV": 13, "3 eV": 9.8, "5 eV": 8.1}, "plasmonic_quality_−ε1/ε2_at_633_nm": 0.48, "colour_CIELAB": {"L*": 76, "a*": 7, "b*": 9, "C*": 11}, "sunlight_absorbed_by_an_opaque_piece_percent": 43, "daylight_through_a_10_nm_film_percent": 37, "width_of_hyperbolic_range_eV": 0.0, "absorption_of_a_small_sphere_in_water_um2_per_um3": {"400 to 700 nm": 22, "700 to 1350 nm": 4.9}, "mean_interband_ε2_from_800_to_2500_nm": 39}, "ground_state": {"method": "r²SCAN", "program": "our DFT code", "energy_above_hull_meV_per_atom": 1, "magnetic_order_without_4f_moments": "ferromagnetic", "kind_of_order_is_decided_in_this_method": false}, "notes_on_the_results": {"notes": ["The mean ε₁ first rises through zero at 0.43 eV, but with an ε₂ of 60 that is too damped to count as a plasmon. The lowest zero that is sharp, or has little loss, is the plasmon at 13.09 eV.", "The mean ε₂ of the transitions between bands is already over 1 at 0.3 eV, the lowest energy that is looked at, so no onset is given. A clear window, in which it stays under 1 just above the plasmon, is looked for only where the plasmon lies under 5 eV.", "At 633 nm, depending on the polarisation, it reflects 61% across c and 58% along c, a contrast of 4 points by the unrounded values.", "The absorption of a small sphere of it in water has no strong, clear peak between 0.5 and 5 eV, but rises to 61 μm² per μm³ by 5 eV. The sphere's plasmon needs ε₁ near −3.5 and a small ε₂.", "From 2.44 eV to 4.10 eV, ε₁ is negative for one polarisation and positive for another, and that is the widest of several such stretches. But to count as hyperbolic it has to be larger in size than ε₂ in both, and no such range is 0.05 eV wide. Within that stretch it comes nearest at 3.32 eV, where ε is 0.98 + 9.5i across c and −1.2 + 11i along c.", "The remaining notes are on the crystal's structure and ground state.", "The magnetic order is undecided, since a rougher run with opposed spins, which are slight within the atomic spheres, ended near or below parallel spins and wasn't followed up. DFT often gives a metal weak moments, outside its 4f shells, that the real one lacks, so this one's may not be real. In the real crystal, ordered 4f spins can induce such weak moments, and set their order."]}, "run_times": {"this_property": ["Our DFT code, r²SCAN single point with independent-particle optics (32 atoms, 100 k-points, 50-point k-mesh for the optics, 525 bands, k·p interpolation between the k-points, spin-polarised): 6.6 min on 16 vCPUs (AMD EPYC)."]}}